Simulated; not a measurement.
{"formula": "ZrF4", "space_group": "P2_1/c", "property": "lattice thermal conductivity", "of": {"temperature_K": 300}, "method": {"name": "the phonons' Boltzmann equation with three-phonon, four-phonon and isotope scattering, and wave-like tunnelling between branches, on forces from r²SCAN", "program": "The DFT code, phono3py 4.13 and FourPhonon 1.3, with our own scripts for the force constants", "known_error": "In our test of r²SCAN near 300 K on 44 crystals that are bonded in three dimensions, it lay typically 13% above single crystals' measured values and 50% above polycrystals', and one in ten was off by a factor of 2."}, "notes": ["The conductivity is a mean over directions, for the perfect lattice as it is at 0 K, whether or not that survives to this temperature.", "The force constants were fitted to the forces in 70 randomly displaced supercells, with Born charges found by perturbation theory with r²SCAN.", "The strongest bonds set the cubic forces' share, which says little of a loosely held atom.", "The carriers' medians are weighted by the heat that each mode carries, and that of the free path needn't be the product of the other two. These medians follow whichever modes still carry the heat, so more scattering can raise them.", "Branches are counted from the lowest at each wavevector.", "The phonons' mesh has 405 wavevectors, and a listed mode's share of the heat is that of all its equivalent wavevectors together. The modes nearest Γ also stand for the longer waves that the mesh misses, so their shares, and those of the lowest frequencies, depend on the mesh.", "Tunnelling between branches is in the conductivity, and is left out of the shares of the heat and of the medians.", "The grains' walls are taken to scatter every phonon. The values by axis within one grain have the bulk crystal's tunnelling.", "An element's sites are numbered in the order in which the structure lists them.", "Wavevectors q are in the reciprocal axes of the conventional cell.", "The remaining notes are on the crystal's structure and ground state.", "The measured crystal that matches it was made under high pressure, and may be only metastable at normal pressure.", "The gap of a halide in r²SCAN is typically 25 to 35% too narrow, by our tests."], "values": {"conductivity_W_per_m_K": 4.2, "conductivity_by_axis_W_per_m_K": {"a": 4.8, "b": 4.5, "c": 3.6}, "principal_conductivities_W_per_m_K": [3.2, 4.5, 4.8], "isotopically_pure_conductivity_W_per_m_K": 4.2, "conductivity_in_100_nm_grains_W_per_m_K": 3.4, "conductivity_by_axis_within_one_100_nm_grain_W_per_m_K": {"a": 3.8, "b": 3.6, "c": 3.0}, "frequency_below_which_heat_is_carried_in_100_nm_grains_cm-1": {"50%": 75, "90%": 210}, "percent_of_heat_by_the_lowest_three_branches_in_100_nm_grains": 73, "lattice_thermal_diffusivity_mm2_per_s": 1.5, "isochoric_heat_capacity_MJ_per_m3_K": 2.84, "heat_carriers": {"median_free_path_nm": 18, "median_speed_km_per_s": 3.4, "median_lifetime_ps": 5.1, "percent_of_heat_capacity_that_carries_half_the_heat": 1.0}, "frequency_below_which_heat_is_carried_cm-1": {"50%": 67, "90%": 189}, "percent_of_heat_by_frequency_cm-1": {"0 to 50": 32, "50 to 100": 44, "100 to 150": 10, "150 to 200": 5, "200 to 250": 3, "250 to 300": 3, "over 300": 3}, "percent_of_heat_by_branch": {"1": 30, "2": 29, "3": 20, "4": 2, "5": 1, "6": 1, "7 to 60": 17}, "modes_that_carry_the_most_heat": [{"branch": 3, "at": "q = (1/9, 0, 0)", "equivalent_wavevectors": 2, "frequency_cm-1": 36, "speed_km_per_s": 5.4, "lifetime_ps": 21, "percent_of_heat": 2.4}, {"branch": 3, "at": "q = (0, 1/9, 0)", "equivalent_wavevectors": 2, "frequency_cm-1": 36, "speed_km_per_s": 5.4, "lifetime_ps": 21, "percent_of_heat": 2.3}, {"branch": 3, "at": "q = (1/9, 1/9, 0)", "equivalent_wavevectors": 4, "frequency_cm-1": 63, "speed_km_per_s": 6.2, "lifetime_ps": 6.8, "percent_of_heat": 1.8}, {"branch": 2, "at": "q = (0, 1/9, 1/5)", "equivalent_wavevectors": 4, "frequency_cm-1": 38, "speed_km_per_s": 4.4, "lifetime_ps": 12, "percent_of_heat": 1.8}, {"branch": 2, "at": "q = (0, 1/9, 0)", "equivalent_wavevectors": 2, "frequency_cm-1": 30, "speed_km_per_s": 4.5, "lifetime_ps": 23, "percent_of_heat": 1.7}, {"branch": 2, "at": "q = (1/9, 0, 0)", "equivalent_wavevectors": 2, "frequency_cm-1": 31, "speed_km_per_s": 4.5, "lifetime_ps": 21, "percent_of_heat": 1.7}, {"branch": 1, "at": "q = (0, 1/9, 1/5)", "equivalent_wavevectors": 4, "frequency_cm-1": 31, "speed_km_per_s": 3.9, "lifetime_ps": 14, "percent_of_heat": 1.6}, {"branch": 3, "at": "q = (0, 0, 1/5)", "equivalent_wavevectors": 2, "frequency_cm-1": 57, "speed_km_per_s": 6.4, "lifetime_ps": 7.8, "percent_of_heat": 1.6}], "heat_capacity_weighted_anharmonic_linewidth_percent_of_frequency": 2.7, "cubic_forces_at_classical_thermal_displacements_percent_of_harmonic": 15, "four_phonon_percent_of_heat_carrying_phonons_scattering": 6, "tunnelling_percent_of_conductivity": 13}, "structure": {"cell": {"a": 5.589, "b": 5.602, "c": 7.98, "beta": 105.91}, "sites": [["Zr", "4e", 0.2117, 0.1666, 0.1698], ["F", "4e", 0.0053, 0.0399, 0.7086], ["F", "4e", 0.1414, 0.6578, 0.5213], ["F", "4e", 0.3131, 0.2405, 0.4522], ["F", "4e", 0.4827, 0.0423, 0.7348]], "relaxed_in": "r²SCAN", "starting_structure": "a measured one from the Crystallography Open Database"}, "ground_state": {"method": "r²SCAN", "program": "dft", "energy_above_hull_meV_per_atom": 0, "magnetic_order": "none"}, "notes_on_the_results": {"notes": ["The direction of the lowest principal value lies 13° from the normal to a and b.", "The conductivity would be 5% higher without four-phonon scattering, and unchanged in the relaxation-time approximation.", "Our own correction for the longest sound waves, which phono3py's mesh samples poorly, gives 11% of the conductivity.", "Tunnelling isn't calculated again for the mean values without four-phonon scattering, with one isotope of each element and in grains, but is held at 0.54 W/(m K).", "By the fitted force constants, the lowest optical mode at Γ is 100 cm⁻¹, with 83% of its kinetic energy on F (33% on F1 and 19% on F4) and 17% on Zr; and the lowest mode of the waves that double the cell, at q = (0, 0, 1/2), is 41 cm⁻¹, with 51% of its kinetic energy on F (18% on F4 and 12% on F1) and 49% on Zr.", "A separate calculation of its harmonic spectrum, by frozen waves, found no imaginary mode at its own wavevectors."]}, "run_times": {"this_property": ["Drawing of randomly displaced supercells: 2 s on 4 vCPUs (Intel Xeon).", "r²SCAN single point, 62 runs: from 8 s (100 atoms, 2 k-points) to 26 s (100 atoms, 6 k-points) on 16 vCPUs (AMD EPYC), summing to 13 min.", "r²SCAN single point, 12 runs (60 atoms): from 13 s (4 k-points) to 20 s (6 k-points) on 4 vCPUs (AMD EPYC), summing to 3.4 min.", "r²SCAN DFPT permittivity and Born charges with their ground state (20 atoms, 40 k-points, further k-points of its own for the field's response): 12 s on 16 vCPUs (AMD EPYC).", "phono3py and FourPhonon, phonon Boltzmann transport with three-phonon scattering and randomly sampled four-phonon processes, after a fit of force constants to given forces (20 atoms, 405 three-phonon q-points): 9.5 min on 16 vCPUs (Intel Xeon).", "Together these used 6.4 vCPU-hours."]}}